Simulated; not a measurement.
{"material": "amorphous SiO₂/largely crystalline HfO₂ with an oxide layer of 75% Sc and 25% Zr", "family": "dipole layers between amorphous silica and largely crystalline hafnia", "design": {"dopant": "Sc", "codopant": "Zr", "share": 25}, "added_cations_1e14_per_cm2": {"Sc": 5.44, "Zr": 1.81}, "method": "Learned potentials made this structure. NEP89 quenched the two films, and PET-MAD relaxed them, and then, with every mass set to 25 u, melted the middle of the stack at 5000 K, held it at 3200 K for 4.5 ps, cooled it to 1400 K in 9 ps and then to 100 K, and relaxed it. r²SCAN at 500 eV (PAW, Γ point, dipole correction) then relaxed it for up to 12 steps, towards 0.12 eV/Å. Atoms tagged 0 stayed where the potentials put them, and those tagged 2 moved as one body. The undoped stacks' and crystalline oxides' values were calculated beforehand in the DFT code, with the same PAW files. A threshold shift is the vacuum step of a blank, which is the same stack with a layer of HfO₂, less this stack's.", "check_against_measurements": "This method missed its check: for six elements, differences between mean shifts were 0.32 V off, where 0.25 was allowed and predicting no change gives 0.44. That supports a large change's direction, and not its size. The other quantities are unchecked. Measured with Sc alone, in other stacks: −0.05 V for a whole film of its oxide, with fixed charge taken out (Adachi et al., ECS Transactions 11(4), 157, 2007). No measured shift was compared for Zr.", "limits": "There is no silicon channel, gate metal or fixed charge, and the layer was put at the interface by hand. The potentials have no explicit long-range electrostatics. PET-MAD's energies favour large dipoles more than r²SCAN's do, so it probably exaggerates differences between layers. The slab's free faces can set its gap. The melt's height is fixed by an assumed volume for each oxide, which the added thickness mostly repeats.", "note": "This is one small glass. Its step scatters from glass to glass by 0.6 to 1.2 V, depending on the layer, so only the mean of many is a prediction. A state's shares are as the DFT code divides it among the atoms, and another division would give other shares.", "zero_of_the_shifts": "The blank only adds HfO₂ to HfO₂, which should shift nothing, yet its vacuum step lies 0.26 ± 0.05 V from that of the stack with no layer, for an unknown cause. So the zero of these shifts is unsure by about that much, and those from the blank were mostly more negative than the measured ones. This layer's mean shift is negative from the blank and positive from the stack with no layer, so the calculation doesn't show which way it moves a threshold.", "threshold_shift_of_all_cells_V": {"mean": -0.124, "standard_error": 0.065, "cells": 127, "mean_from_the_stack_with_no_layer": 0.14}, "r2SCAN": {"vacuum_step_hafnia_less_silica_eV": -1.524, "slab_gap_eV": 4.227, "highest_filled_state_shares": {"Si": 0.01, "O": 0.96, "Hf": 0.02, "Sc": 0.01, "Zr": 0.0}, "lowest_empty_state_shares": {"Si": 0.0, "O": 0.4, "Hf": 0.55, "Sc": 0.04, "Zr": 0.01}, "threshold_shift_V": -0.451, "largest_force_left_eV_per_angstrom": 0.099, "dopants": {"Sc": {"effective_coordination_number": 5.01, "oxygen_bond_angstrom": 2.089, "share_of_its_oxygens_on_Si": 0.6, "share_of_its_oxygens_on_Hf": 0.52}, "Zr": {"effective_coordination_number": 4.43, "oxygen_bond_angstrom": 2.046, "share_of_its_oxygens_on_Si": 0.78, "share_of_its_oxygens_on_Hf": 0.0}}, "Si_O_Si_bridges": 37, "oxygens_on_one_Si": 22, "O_O_bonds": 0}, "structure_from_the_learned_potentials": {"cell_angstrom": [10.5, 10.5, 29.0], "elements": "Si Si O O O Si O Si Si O O Si O O Si O O O O O O Si O O Si Si Si Si O O O Si O O O O Si O Si O O O O O Si O O O Si O O Si O Si O O Si O O O Si O Si O O O O O Si O Si O O O O Hf O Hf O Hf O O Hf O Hf Hf O O Hf O O O Hf O Hf O Hf O O O Hf O Hf O Hf Hf O Hf O O O O O O O O O O O O Hf O O O O Hf Hf O O Hf O O O Hf Hf Hf O Hf O O Hf O O O O O Sc Sc O Zr O Sc Sc O O O O O Sc O O O O Sc Zr", "tags": "011011000100011110110110101111011001110111111100100100111010000011000100212111112222122221121212211111221112212111212121221212121222212221112211111111111111111111111", "positions_angstrom": [[5.265, 9.789, 6.266], [7.396, 5.867, 9.269], [0.235, 10.079, 18.03], [4.364, 3.748, 6.671], [8.45, 5.38, 10.401], [1.929, 3.264, 14.743], [2.082, 4.79, 7.321], [4.171, 7.804, 8.279], [0.012, 1.104, 6.993], [0.191, 0.318, 12.682], [4.382, 6.175, 7.999], [0.307, 8.926, 6.001], [2.952, 1.602, 7.476], [8.582, 3.77, 13.794], [0.053, 7.863, 10.742], [0.373, 6.309, 10.606], [4.478, 6.296, 15.025], [5.263, 8.869, 7.643], [9.909, 6.076, 13.687], [8.184, 0.196, 11.577], [6.665, 4.502, 8.791], [2.949, 8.241, 11.049], [1.769, 2.926, 9.211], [0.81, 10.486, 6.104], [9.314, 9.986, 12.49], [8.231, 9.89, 6.238], [3.932, 9.149, 16.446], [5.814, 6.64, 14.241], [3.452, 6.982, 11.863], [5.486, 0.433, 11.083], [0.596, 0.721, 8.491], [7.372, 5.798, 16.606], [2.099, 3.963, 16.201], [3.448, 6.298, 5.63], [4.139, 8.991, 5.34], [3.609, 10.02, 17.881], [3.886, 0.543, 11.369], [7.268, 2.268, 10.252], [2.056, 1.378, 8.809], [3.256, 9.595, 11.973], [9.384, 8.353, 9.768], [8.494, 9.298, 13.727], [6.395, 6.904, 9.96], [7.187, 6.632, 15.183], [10.0, 4.962, 10.328], [5.457, 8.72, 16.334], [1.498, 8.148, 5.21], [10.365, 4.466, 8.798], [9.911, 4.494, 13.267], [6.758, 9.815, 5.579], [2.825, 8.132, 7.421], [6.099, 3.273, 9.683], [8.307, 6.558, 8.091], [2.994, 7.885, 5.813], [4.027, 8.277, 9.817], [2.967, 0.751, 10.023], [6.917, 1.222, 11.439], [8.932, 0.849, 6.63], [1.486, 8.54, 10.475], [9.318, 9.075, 5.312], [3.603, 5.219, 6.891], [0.397, 2.699, 6.882], [4.455, 2.186, 7.277], [5.073, 0.924, 6.44], [5.164, 3.733, 10.906], [10.204, 4.11, 11.68], [5.297, 2.321, 8.676], [10.45, 8.149, 7.42], [1.056, 3.74, 7.991], [5.877, 5.592, 12.948], [9.045, 8.014, 8.249], [8.076, 9.159, 7.671], [2.061, 5.695, 23.73], [3.715, 4.727, 18.1], [9.057, 5.695, 23.727], [7.35, 0.526, 19.662], [4.299, 2.518, 16.936], [1.788, 8.631, 18.323], [2.028, 9.869, 20.063], [5.485, 3.517, 18.348], [9.05, 2.886, 23.786], [2.056, 0.444, 23.736], [0.308, 1.736, 23.364], [0.312, 0.483, 21.781], [9.311, 0.675, 16.788], [9.063, 9.574, 22.267], [9.062, 0.446, 23.738], [0.307, 3.209, 21.978], [3.809, 6.985, 23.362], [8.674, 4.877, 16.601], [2.2, 7.156, 19.637], [5.558, 8.135, 23.79], [7.276, 6.028, 19.72], [5.554, 0.444, 23.723], [0.254, 6.047, 19.687], [7.316, 0.478, 21.78], [2.06, 4.322, 22.259], [7.303, 4.19, 18.812], [2.033, 4.575, 20.096], [7.806, 10.239, 17.87], [7.58, 2.373, 14.753], [5.582, 9.879, 20.164], [9.054, 4.32, 22.261], [7.295, 5.731, 21.78], [9.139, 3.602, 18.17], [3.849, 5.969, 19.751], [0.679, 3.805, 13.976], [5.552, 4.324, 22.263], [2.061, 2.887, 23.787], [9.087, 9.842, 20.128], [2.059, 8.137, 23.788], [0.19, 2.143, 17.773], [2.252, 1.837, 19.383], [5.268, 4.425, 20.166], [7.313, 8.455, 21.977], [5.603, 1.707, 19.25], [5.554, 5.693, 23.741], [8.946, 1.842, 19.54], [3.797, 0.476, 21.775], [8.054, 2.3, 16.879], [5.56, 9.566, 22.259], [5.551, 2.885, 23.787], [9.279, 4.597, 20.114], [3.81, 8.451, 21.97], [1.905, 1.644, 14.897], [3.804, 1.735, 23.356], [1.968, 3.514, 18.218], [3.806, 3.199, 21.962], [5.516, 6.979, 19.669], [7.308, 6.984, 23.364], [0.312, 8.455, 21.967], [0.313, 5.732, 21.775], [7.301, 3.205, 21.968], [0.309, 0.834, 19.629], [0.312, 6.988, 23.358], [2.06, 9.573, 22.261], [3.813, 5.728, 21.778], [3.93, 0.475, 19.62], [5.945, 8.073, 13.467], [5.986, 4.958, 16.859], [7.304, 1.738, 23.358], [9.064, 8.135, 23.79], [8.954, 7.13, 19.937], [9.109, 1.024, 14.921], [6.28, 0.673, 15.125], [0.381, 4.723, 18.155], [5.118, 3.643, 12.855], [5.443, 7.099, 11.638], [5.72, 3.297, 14.827], [9.853, 7.925, 14.48], [3.559, 1.392, 12.705], [8.939, 8.439, 18.312], [6.931, 9.3, 15.191], [1.033, 8.89, 14.463], [9.96, 8.449, 12.135], [6.643, 2.066, 12.794], [3.53, 10.131, 15.184], [7.562, 6.899, 17.803], [4.479, 1.569, 15.194], [8.99, 8.829, 16.144], [0.189, 7.454, 18.111], [2.818, 8.003, 16.752], [3.389, 3.644, 14.107], [4.17, 4.593, 15.873], [1.937, 0.019, 13.711]]}, "structure_after_r2SCAN": {"cell_angstrom": [10.5, 10.5, 29.0], "elements": "Si Si O O O Si O Si Si O O Si O O Si O O O O O O Si O O Si Si Si Si O O O Si O O O O Si O Si O O O O O Si O O O Si O O Si O Si O O Si O O O Si O Si O O O O O Si O Si O O O O Hf O Hf O Hf O O Hf O Hf Hf O O Hf O O O Hf O Hf O Hf O O O Hf O Hf O Hf Hf O Hf O O O O O O O O O O O O Hf O O O O Hf Hf O O Hf O O O Hf Hf Hf O Hf O O Hf O O O O O Sc Sc O Zr O Sc Sc O O O O O Sc O O O O Sc Zr", "tags": "011011000100011110110110101111011001110111111100100100111010000011000100212111112222122221121212211111221112212111212121221212121222212221112211111111111111111111111", "positions_angstrom": [[5.265, 9.789, 6.266], [7.408, 5.858, 9.274], [0.112, 9.776, 18.015], [4.364, 3.748, 6.671], [8.463, 5.372, 10.408], [1.856, 3.049, 14.699], [2.082, 4.79, 7.321], [4.171, 7.804, 8.279], [0.012, 1.104, 6.993], [0.155, 0.13, 12.669], [4.382, 6.175, 7.999], [0.307, 8.926, 6.001], [2.952, 1.602, 7.476], [8.469, 3.579, 13.753], [0.062, 7.77, 10.754], [0.412, 6.224, 10.632], [4.381, 6.081, 15.126], [5.263, 8.869, 7.643], [9.846, 5.865, 13.688], [8.202, 0.049, 11.481], [6.665, 4.502, 8.791], [2.966, 8.212, 11.055], [1.776, 2.926, 9.209], [0.81, 10.486, 6.104], [9.257, 9.827, 12.472], [8.231, 9.89, 6.238], [3.821, 8.859, 16.442], [5.696, 6.351, 14.286], [3.397, 6.931, 11.87], [5.519, 0.315, 10.942], [0.596, 0.721, 8.491], [7.28, 5.486, 16.594], [2.006, 3.639, 16.207], [3.448, 6.298, 5.63], [4.139, 8.991, 5.34], [3.496, 9.737, 17.866], [3.944, 0.499, 11.313], [7.278, 2.217, 10.233], [2.056, 1.378, 8.809], [3.267, 9.583, 11.972], [9.421, 8.304, 9.77], [8.401, 9.147, 13.686], [6.388, 6.856, 10.0], [7.087, 6.346, 15.195], [10.001, 4.906, 10.342], [5.355, 8.463, 16.347], [1.498, 8.148, 5.21], [10.365, 4.466, 8.798], [9.821, 4.286, 13.261], [6.758, 9.815, 5.579], [2.825, 8.132, 7.421], [6.126, 3.257, 9.682], [8.307, 6.558, 8.091], [2.994, 7.885, 5.813], [3.995, 8.263, 9.806], [2.96, 0.734, 10.019], [6.941, 1.085, 11.35], [8.932, 0.849, 6.63], [1.474, 8.508, 10.552], [9.318, 9.075, 5.312], [3.603, 5.219, 6.891], [0.397, 2.699, 6.882], [4.455, 2.186, 7.277], [5.073, 0.924, 6.44], [5.21, 3.749, 10.906], [10.158, 3.996, 11.664], [5.297, 2.321, 8.676], [10.45, 8.149, 7.42], [1.056, 3.74, 7.991], [5.724, 5.264, 13.05], [9.045, 8.014, 8.249], [8.076, 9.159, 7.671], [1.951, 5.396, 23.726], [3.618, 4.426, 18.095], [8.946, 5.395, 23.723], [7.23, 0.213, 19.653], [4.226, 2.216, 16.946], [1.668, 8.338, 18.32], [1.914, 9.569, 20.055], [5.392, 3.22, 18.342], [8.94, 2.586, 23.782], [1.945, 0.145, 23.732], [0.198, 1.437, 23.36], [0.201, 0.183, 21.776], [9.195, 0.418, 16.788], [8.953, 9.274, 22.263], [8.951, 0.146, 23.734], [0.197, 2.91, 21.974], [3.698, 6.685, 23.358], [8.582, 4.56, 16.58], [2.097, 6.86, 19.626], [5.448, 7.835, 23.785], [7.158, 5.735, 19.72], [5.444, 0.145, 23.719], [0.149, 5.754, 19.684], [7.206, 0.178, 21.776], [1.949, 4.023, 22.255], [7.204, 3.907, 18.811], [1.932, 4.274, 20.096], [7.714, 9.935, 17.873], [7.522, 2.133, 14.715], [5.468, 9.583, 20.156], [8.944, 4.02, 22.256], [7.184, 5.432, 21.776], [9.032, 3.313, 18.17], [3.741, 5.665, 19.748], [0.536, 3.528, 13.998], [5.441, 4.025, 22.259], [1.951, 2.587, 23.783], [8.978, 9.543, 20.13], [1.948, 7.837, 23.784], [0.083, 1.847, 17.775], [2.144, 1.536, 19.379], [5.169, 4.132, 20.165], [7.203, 8.156, 21.973], [5.499, 1.413, 19.263], [5.444, 5.393, 23.737], [8.83, 1.529, 19.514], [3.686, 0.176, 21.771], [7.919, 2.011, 16.879], [5.449, 9.267, 22.255], [5.441, 2.585, 23.783], [9.173, 4.298, 20.112], [3.7, 8.152, 21.966], [1.952, 1.42, 14.784], [3.693, 1.436, 23.352], [1.86, 3.213, 18.222], [3.696, 2.9, 21.958], [5.401, 6.68, 19.657], [7.198, 6.685, 23.36], [0.201, 8.156, 21.963], [0.203, 5.433, 21.771], [7.191, 2.905, 21.964], [0.186, 0.519, 19.627], [0.201, 6.689, 23.354], [1.95, 9.273, 22.257], [3.703, 5.429, 21.774], [3.822, 0.184, 19.614], [5.855, 7.759, 13.469], [5.909, 4.614, 16.82], [7.194, 1.439, 23.354], [8.954, 7.835, 23.786], [8.84, 6.832, 19.927], [9.092, 0.846, 14.924], [6.269, 0.378, 15.097], [0.279, 4.428, 18.159], [4.961, 3.269, 12.831], [5.373, 6.681, 11.664], [5.584, 2.944, 14.79], [9.76, 7.725, 14.42], [3.764, 1.426, 12.618], [8.829, 8.133, 18.281], [6.818, 8.98, 15.144], [0.942, 8.716, 14.471], [9.904, 8.273, 12.154], [6.654, 1.828, 12.754], [3.449, 9.838, 15.165], [7.461, 6.578, 17.796], [4.469, 1.238, 15.244], [8.858, 8.538, 16.084], [0.081, 7.158, 18.115], [2.683, 7.735, 16.73], [3.245, 3.596, 14.056], [4.066, 4.327, 15.868], [1.881, -0.241, 13.686]]}, "run_times": ["melt and quench of 2 cells with the learned potential PET-MAD, 64 runs (165 atoms): 1,986 to 4,777 s each on 4 vCPUs (AMD EPYC, Intel Xeon).", "r²SCAN relaxation, 128 runs (165 atoms): 116 to 967 s each on 16 vCPUs (AMD EPYC, Intel Xeon).", "HSE06 single point, 4 runs (165 atoms): 430 to 681 s each on 16 vCPUs (AMD EPYC)."]}